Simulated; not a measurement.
{"formula": "Ba8Bi5Sb", "space_group": "I-4", "property": "plasma frequency and Fermi velocity", "method": {"name": "r²SCAN+rVV10", "program": "The DFT code and BoltzTraP2 26.3.1", "known_error": "In our tests on 28 metals, its plasma frequencies missed the measured ones by 13% in the median and were mostly too high, most of all in the magnets Fe and FeSn, at 1.7 and 2.6 times the measured."}, "notes": ["BoltzTraP2 interpolated the bands from 376 irreducible k-points. The sums over the Fermi surface are at 300 K, without spin–orbit coupling. The plasma frequency is Drude's, unscreened. All electrons are taken to have one mean free path λ, which isn't calculated. Correlations that make electrons heavier are left out."], "caution": "The crystal's structure or ground state is in some doubt; see the notes after the results.", "values": {"plasma_frequency_eV": 1.55, "rms_fermi_velocity_1e5_m_per_s": 1.85, "resistivity_times_mean_free_path_1e-16_ohm_m2": 44.7}, "structure": {"cell": {"a": 10.566, "c": 10.569}, "sites": [["Ba", "8g", 0.0728, 0.1796, 0.3015], ["Ba", "8g", 0.073, 0.325, 0.9511], ["Bi", "2a", 0, 0, 0], ["Bi", "8g", 0.1242, 0.2501, 0.6262], ["Sb", "2c", 0, 0.5, 0.25]], "relaxed_in": "r²SCAN+rVV10", "starting_structure": "a calculated one from the Alexandria database"}, "ground_state": {"method": "r²SCAN+rVV10", "program": "dft", "energy_above_hull_meV_per_atom": 23, "magnetic_order": "none"}, "notes_on_the_results": {"notes": ["On their own k-mesh, these sums have 1.13 states per eV and atom at the Fermi level.", "The resistivity times λ is 44.9 × 10⁻¹⁶ Ω m² in the ab plane and 44.3 along c, with a harmonic mean of 44.7.", "The remaining notes are on the crystal's structure and ground state.", "The ground state's Fermi level lies about 0.5 eV below a gap of about 1.1 eV, with 2 holes between them for every 14 atoms.", "Spin–orbit coupling takes the ground state's density of states at the Fermi level from 1.05 to 0.56 per eV per atom. So large a change may come from a sharp peak, and is then unreliable."]}, "run_times": {"this_property": ["r²SCAN+rVV10 single point with band energies, 7 runs (14 atoms, 72 k-points): from 18 s (bands at 21 k-points) to 1.9 min (bands at 320 k-points) on 16 vCPUs (AMD EPYC), summing to 8.4 min.", "BoltzTraP2, band interpolation and Boltzmann transport, 4 runs (14 atoms): from 2 s (6 bands, 21 irreducible k-points) to 3 s (8 bands, 376 irreducible k-points) on 4 vCPUs (AMD EPYC), summing to 11 s.", "Together these used 2.2 vCPU-hours."]}}